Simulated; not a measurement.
{"formula": "Al2MoO6", "space_group": "P4_2/mnm", "property": "phonon spectrum", "method": {"name": "harmonic phonons by finite displacements in r²SCAN", "program": "The DFT code for the forces and phonopy 4.13 for the interpolation, with our own scripts for the force constants and sums", "known_error": "In our tests of r²SCAN on insulators without moments, the highest optical frequency at Γ, without any longitudinal shift, was typically 1.3% from the measured one (91 crystals) and the entropy at 298 K 1.2% (62), with nine in ten within about 6 and 4%, but one soft polar mode was 30% too low."}, "notes": ["The force constants are from frozen waves at 8 distinct wavevectors, on a superlattice that is at least 12 Å across.", "The LO–TO splitting is from Born charges and ε∞ found by perturbation theory with r²SCAN.", "The sums over the modes are given whether or not the crystal survives to each temperature, and leave out anharmonicity and thermal expansion.", "An instability between the calculated wavevectors could be missed, as could a weak one to a uniform strain.", "The Debye temperature is that of a Debye spectrum with the same mean frequency, and can lie far from the usual one, which rests on the sound waves.", "The dispersion's lines are in the reciprocal axes of the conventional cell, and run from Γ up to the wave that doubles the primitive cell. A point with * is interpolated, which is least sure for the lowest branches, and can make a real mode imaginary. At ζ = 0 the longitudinal modes have their shift for that direction.", "The remaining notes are on the crystal's structure and ground state.", "The gap in r²SCAN is typically 20 to 30% too narrow, by our tests."], "structure": {"cell": {"a": 4.487, "c": 8.572}, "sites": [["Al", "4e", 0, 0, 0.336], ["Mo", "2a", 0, 0, 0], ["O", "4f", 0.305, 0.305, 0], ["O", "8j", 0.3019, 0.3019, 0.3338]], "relaxed_in": "r²SCAN", "starting_structure": "a calculated one from the Alexandria database"}, "values": {"has_imaginary_modes": false, "highest_frequency_cm-1": 873, "optical_frequencies_at_gamma_cm-1": [87, 87, 169, 235, 250, 250, 271, 278, 302, 302, 316, 316, 317, 317, 336, 349, 362, 362, 377, 377, 410, 410, 424, 443, 446, 450, 456, 456, 462, 463, 463, 492, 492, 545, 548, 548, 559, 559, 576, 577, 632, 632, 653, 653, 660, 686, 705, 750, 817, 854, 873], "frequencies_at_zone_boundary_cm-1": {"Z": [72, 72, 99, 99, 189, 189, 199, 199, 224, 224, 271, 271, 324, 324, 332, 332, 340, 340, 362, 362, 369, 369, 377, 377, 413, 413, 462, 462, 463, 463, 479, 479, 485, 485, 512, 512, 546, 546, 558, 558, 574, 574, 627, 627, 653, 653, 657, 657, 723, 723, 833, 833, 866, 866], "M": [86, 86, 131, 131, 179, 179, 194, 194, 247, 247, 298, 298, 329, 329, 336, 336, 344, 344, 361, 361, 372, 372, 381, 381, 416, 416, 429, 429, 436, 436, 454, 454, 491, 491, 505, 505, 529, 529, 535, 535, 536, 536, 566, 566, 663, 663, 687, 687, 740, 740, 797, 797, 856, 856], "A": [103, 103, 133, 133, 185, 185, 232, 232, 263, 263, 297, 297, 319, 319, 327, 327, 327, 327, 337, 337, 344, 344, 381, 381, 423, 423, 441, 441, 447, 447, 481, 481, 482, 482, 493, 493, 527, 527, 528, 528, 560, 560, 568, 568, 672, 672, 674, 674, 734, 734, 798, 798, 856, 856], "X": [142, 142, 172, 172, 209, 209, 223, 223, 232, 232, 255, 255, 309, 309, 318, 318, 324, 324, 360, 360, 375, 375, 385, 385, 416, 416, 429, 429, 429, 429, 462, 462, 478, 478, 504, 504, 541, 541, 555, 555, 570, 570, 641, 641, 672, 672, 674, 674, 741, 741, 818, 818, 864, 864], "R": [146, 146, 170, 170, 206, 206, 218, 218, 234, 234, 277, 277, 295, 295, 317, 317, 338, 338, 351, 351, 366, 366, 384, 384, 394, 394, 420, 420, 432, 432, 479, 479, 480, 480, 511, 511, 542, 542, 556, 556, 572, 572, 644, 644, 647, 647, 707, 707, 726, 726, 825, 825, 857, 857]}, "dispersion_cm-1": {"(ζ, 0, 0)": {"ζ = 0": [0, 0, 0, 87, 94, 169, 235, 250, 250, 271, 278, 302, 310, 316, 316, 317, 336, 336, 349, 362, 377, 377, 408, 410, 424, 443, 446, 450, 456, 456, 460, 462, 463, 484, 493, 493, 545, 548, 548, 559, 576, 577, 599, 632, 653, 653, 660, 686, 705, 750, 817, 851, 854, 872], "ζ = 1/4*": [92, 119, 133, 142, 146, 184, 206, 228, 240, 248, 271, 291, 303, 308, 313, 331, 335, 343, 358, 368, 385, 387, 390, 395, 405, 408, 431, 436, 436, 452, 465, 469, 484, 484, 487, 502, 541, 546, 551, 560, 570, 576, 610, 640, 658, 661, 683, 684, 697, 775, 795, 840, 856, 872], "ζ = 1/2": [142, 142, 172, 172, 209, 209, 223, 223, 232, 232, 255, 255, 309, 309, 318, 318, 324, 324, 360, 360, 375, 375, 385, 385, 416, 416, 429, 429, 429, 429, 462, 462, 478, 478, 504, 504, 541, 541, 555, 555, 570, 570, 641, 641, 672, 672, 674, 674, 741, 741, 818, 818, 864, 864]}, "(ζ, ζ, 0)": {"ζ = 0": [0, 0, 0, 87, 94, 169, 235, 250, 250, 271, 278, 302, 310, 316, 316, 317, 336, 336, 349, 362, 377, 377, 408, 410, 424, 443, 446, 450, 456, 456, 460, 462, 463, 484, 493, 493, 545, 548, 548, 559, 576, 577, 599, 632, 653, 653, 660, 686, 705, 750, 817, 851, 854, 872], "ζ = 1/4": [85, 94, 121, 173, 177, 209, 221, 234, 237, 250, 263, 270, 289, 323, 325, 332, 343, 343, 349, 360, 362, 377, 396, 403, 404, 411, 421, 430, 431, 447, 456, 456, 490, 492, 500, 508, 534, 538, 546, 555, 559, 578, 589, 634, 657, 661, 678, 692, 704, 778, 784, 834, 852, 870], "ζ = 1/2": [86, 86, 131, 131, 179, 179, 194, 194, 247, 247, 298, 298, 329, 329, 336, 336, 344, 344, 361, 361, 372, 372, 381, 381, 416, 416, 429, 429, 436, 436, 454, 454, 491, 491, 505, 505, 529, 529, 535, 535, 536, 536, 566, 566, 663, 663, 687, 687, 740, 740, 797, 797, 856, 856]}, "(0, 0, ζ)": {"ζ = 0": [0, 0, 0, 87, 87, 169, 235, 250, 250, 271, 278, 302, 302, 316, 316, 317, 317, 336, 362, 362, 377, 377, 410, 410, 420, 424, 446, 450, 456, 456, 462, 463, 463, 493, 493, 545, 548, 548, 559, 559, 568, 576, 632, 632, 640, 653, 653, 660, 705, 750, 817, 850, 854, 872], "ζ = 1/4*": [50, 50, 92, 92, 100, 177, 233, 237, 239, 239, 280, 280, 319, 319, 319, 319, 332, 332, 364, 364, 377, 377, 391, 400, 411, 411, 459, 459, 461, 462, 463, 463, 482, 489, 498, 534, 547, 547, 558, 558, 571, 576, 629, 629, 645, 655, 655, 658, 709, 741, 822, 843, 860, 871], "ζ = 1/2": [72, 72, 99, 99, 189, 189, 199, 199, 224, 224, 271, 271, 324, 324, 332, 332, 340, 340, 362, 362, 369, 369, 377, 377, 413, 413, 462, 462, 463, 463, 479, 479, 485, 485, 512, 512, 546, 546, 558, 558, 574, 574, 627, 627, 653, 653, 657, 657, 723, 723, 833, 833, 866, 866]}}, "density_of_states": {"bin_width_cm-1": 50, "percent_of_modes": [0, 1, 4, 5, 8, 6, 10, 12, 10, 9, 8, 7, 3, 7, 3, 2, 3, 4]}, "mean_frequency_cm-1": 446, "mean_frequency_by_element_cm-1": {"Al": 389, "Mo": 266, "O": 495}, "debye_temperature_of_the_mean_frequency_K": 855, "widest_gap_cm-1": 0, "zero_point_energy_meV_per_atom": 82.9, "vibrational_free_energy_meV_per_atom": {"50 K": 83, "100 K": 82, "200 K": 78, "298 K": 67, "600 K": 1, "1000 K": -139}, "vibrational_entropy_J_per_K_mol_atoms": {"50 K": 0.3, "100 K": 1.9, "200 K": 7.5, "298 K": 13.4, "600 K": 27.4, "1000 K": 39.3}, "isochoric_heat_capacity_J_per_K_mol_atoms": {"50 K": 1.0, "100 K": 4.4, "200 K": 12.2, "298 K": 17.1, "600 K": 22.4, "1000 K": 24.0}, "isochoric_specific_heat_at_298_K_J_per_g_K": 0.624, "mean_on_site_force_constant_N_per_m": {"Al": 277, "Mo": 582, "O": 263}, "rms_displacement_along_one_axis_at_298_K_Å": {"Al": 0.063, "Mo": 0.054, "O": 0.065}, "rms_displacement_along_one_axis_at_0_K_Å": {"Al": 0.044, "Mo": 0.031, "O": 0.051}, "rms_displacement_by_axis_at_298_K_Å": {"Al": {"c": 0.053, "perpendicular to c": 0.067}, "Mo": {"c": 0.047, "perpendicular to c": 0.058}, "O": {"c": 0.062, "perpendicular to c": 0.067}}}, "ground_state": {"method": "r²SCAN", "program": "dft", "energy_above_hull_meV_per_atom": 60, "magnetic_order": "none"}, "notes_on_the_results": {"notes": ["The optical frequencies at Γ are without the shift of the longitudinal modes, which takes none above the highest.", "The zone's boundary is listed only where a wave doubles the cell. The softest mode there has 61% of its kinetic energy on Mo, 21% on Al and 18% on O, and moves the atoms mostly perpendicular to c. Mo moves furthest.", "The spectrum has no gap wider than 6 cm⁻¹."]}, "run_times": {"this_property": ["r²SCAN single point (18 atoms, 128 k-points): 14 s on 4 vCPUs (AMD EPYC).", "r²SCAN single point, 59 runs: from 7 s (18 atoms, 128 k-points) to 52 s (72 atoms, 32 k-points) on 16 vCPUs (AMD EPYC), summing to 26 min.", "r²SCAN DFPT permittivity and Born charges with their ground state (18 atoms, 128 k-points, further k-points of its own for the field's response): 22 s on 16 vCPUs (AMD EPYC).", "phonopy, phonon spectrum and thermal properties from given force constants (18 atoms): 4 s on 4 vCPUs (AMD EPYC).", "phonopy, phonon density of states from given force constants (18 atoms): 3 s on 4 vCPUs (AMD EPYC).", "phonopy, phonon dispersion from given force constants (18 atoms): 2 s on 4 vCPUs (AMD EPYC).", "Together these used 7.1 vCPU-hours."]}}